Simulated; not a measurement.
{"material": "amorphous Mg₀.₆Zr₀.₄O₁.₄ on Ga₂AsP", "family": "amorphous insulators on silicon, germanium and other cubic channels", "design": {"channel": "Ga2AsP", "host": "Mg", "guest": "Zr", "share": 0.4, "nitrogen": 0}, "what": "one periodic stack of amorphous Mg₀.₆Zr₀.₄O₁.₄ and Ga₂AsP(001), with two interfaces", "formula": "Ga48Mg34Zr23As20O92P20", "method": "A stack is periodic, with two abrupt interfaces on Ga₂AsP(001), and has no native oxide, interlayer, hydrogen or fixed charge. Both of the channel's faces end in Ga. The insulator has just enough extra anions to take the electrons of the faces' cut bonds. The channel is an unstrained, ordered cell of eight atoms, and not a random alloy. The insulator was melted and quenched between the faces by the learned potential PET-MAD, with every mass set to 25 u, under restraints that keep the channel whole, its back bonds free of anions, the anions apart and the film unpolarised. Then r²SCAN relaxed it for up to about eight steps at one k-point, with the channel's inner planes held, and lined up the two sides by the potentials at their atoms. The insulator's edges are medians over 6 cells of the glass alone, which PET-MAD quenched and r²SCAN relaxed. They are from PBE0 with 1/ε∞ of exact exchange, in one snapshot of PET-MAD's zero-point and 300 K vibrations. The channel's edges are HSE06's at r²SCAN's lattice, with the valence edge raised as spin–orbit coupling raises r²SCAN's. The code is our DFT code, but for the channel's lattice and spin–orbit shift and the glass's ε∞, which are VASP's.", "check_against_measurements": {"summary": "This method failed its check, against internal photoemission from one group on 12 channels and photoemission from seven groups on silicon. Between channels, a change in the insulator's conduction edge over the channel's valence edge was 0.68 eV off (root mean square), where 0.5 was allowed and predicting no change gives 0.70. A change of insulator was 0.69 eV off for electrons, against 0.64, and 0.87 for holes, against 0.92. Without silica, both were about twice as far off as predicting no change. Against internal photoemission, the conduction edges of insulators other than silica lay 0.5 eV too low on silicon, on average, and 0.5 eV too high on germanium. Barriers for holes were 0.7 eV too high on average, and Al₂O₃'s and HfO₂'s on silicon 0.9 to 2.3 eV too high. Nine of the alloy channels weren't compared, SiGe among them. The channel's gap, which the barrier for electrons subtracts, is unchecked, as are the density, the permittivity and the bonds.", "properties": {}}, "caveats": ["The potential feels no long-range field, and it sets where the ions near the interface end up, and so the interface's dipole. Melting eight pairs again in r²SCAN moved their mean barriers by up to 0.7 eV, and the standard errors leave that out.", "A stack has a gap if r²SCAN gives it over 0.3 eV at its one k-point. The others are averaged in, and the mean is unsound if they are the majority.", "By our own rule, a cell is partly crystallised if its cations' strongest Bragg peak is over half a perfect crystal's. Glassy ones have 0.15 to 0.4 of it, and some lie between.", "The hybrid's gaps of these glasses can miss those of real films by about 2 eV either way. Silica's is 9.9 eV against a measured 8.9 (Afanas'ev and Stesmans, 2000)."], "this_stack": {"electron_barrier_ev": 1.351, "hole_barrier_ev": 2.853, "r2scan_gap_at_one_k_point_ev": 1.955}, "mean_of_all_stacks": {"electron_barrier_ev": 1.433, "hole_barrier_ev": 2.771, "percent_with_a_gap": 100.0}, "partly_crystallised": false, "strongest_bragg_peak_of_the_cations": 0.217, "mean_atom_of_the_channel_faces": {"bonds_to_insulator_anions": 1.938, "bonds_to_insulator_cations": 0.312, "bonds_along_the_face": 0.0, "share_with_under_four_bonds": 0.062}, "largest_force_left_ev_angstrom": 0.058, "quench_ps": 13.8, "structure_from_learned_potential": {"lattice_angstrom": [[11.115, 0.0, 0.0], [0.0, 11.115, 0.0], [0.0, 0.0, 31.625]], "sites_fractional": [["Ga", 0.9889, 0.9661, 0.4471], ["Ga", 0.2707, 0.2753, 0.4404], ["Ga", 0.0009, 0.5051, 0.4409], ["Ga", 0.283, 0.7685, 0.4429], ["Ga", 0.5029, 0.9894, 0.4389], ["Ga", 0.7888, 0.2852, 0.4477], ["Ga", 0.501, 0.4716, 0.4367], ["Ga", 0.7516, 0.772, 0.4303], ["P", 0.1305, 0.3838, 0.3978], ["As", 0.3805, 0.1296, 0.3976], ["P", 0.1289, 0.8669, 0.4003], ["As", 0.3867, 0.6244, 0.3976], ["P", 0.6406, 0.3658, 0.3962], ["As", 0.8847, 0.1246, 0.4033], ["P", 0.6265, 0.8881, 0.3895], ["As", 0.874, 0.6258, 0.3945], ["Ga", 0.0084, 0.2501, 0.3546], ["Ga", 0.2463, 0.0012, 0.3543], ["Ga", 0.0084, 0.751, 0.3521], ["Ga", 0.2498, 0.5056, 0.3526], ["Ga", 0.5096, 0.2488, 0.3521], ["Ga", 0.7557, 0.0135, 0.3515], ["Ga", 0.506, 0.7504, 0.3506], ["Ga", 0.7444, 0.4994, 0.3511], ["P", 0.125, 0.125, 0.3075], ["As", 0.375, 0.375, 0.3075], ["P", 0.125, 0.625, 0.3075], ["As", 0.375, 0.875, 0.3075], ["P", 0.625, 0.125, 0.3075], ["As", 0.875, 0.375, 0.3075], ["P", 0.625, 0.625, 0.3075], ["As", 0.875, 0.875, 0.3075], ["Ga", 0.0044, 0.0, 0.2636], ["Ga", 0.2456, 0.25, 0.2636], ["Ga", 0.0044, 0.5, 0.2636], ["Ga", 0.2456, 0.75, 0.2636], ["Ga", 0.5044, 0.0, 0.2636], ["Ga", 0.7456, 0.25, 0.2636], ["Ga", 0.5044, 0.5, 0.2636], ["Ga", 0.7456, 0.75, 0.2636], ["P", 0.125, 0.375, 0.2197], ["As", 0.375, 0.125, 0.2197], ["P", 0.125, 0.875, 0.2197], ["As", 0.375, 0.625, 0.2197], ["P", 0.625, 0.375, 0.2197], ["As", 0.875, 0.125, 0.2197], ["P", 0.625, 0.875, 0.2197], ["As", 0.875, 0.625, 0.2197], ["Ga", 0.0044, 0.25, 0.1757], ["Ga", 0.2456, 0.0, 0.1757], ["Ga", 0.0044, 0.75, 0.1757], ["Ga", 0.2456, 0.5, 0.1757], ["Ga", 0.5044, 0.25, 0.1757], ["Ga", 0.7456, 0.0, 0.1757], ["Ga", 0.5044, 0.75, 0.1757], ["Ga", 0.7456, 0.5, 0.1757], ["P", 0.125, 0.125, 0.1318], ["As", 0.375, 0.375, 0.1318], ["P", 0.125, 0.625, 0.1318], ["As", 0.375, 0.875, 0.1318], ["P", 0.625, 0.125, 0.1318], ["As", 0.875, 0.375, 0.1318], ["P", 0.625, 0.625, 0.1318], ["As", 0.875, 0.875, 0.1318], ["Ga", 0.0072, 0.0037, 0.0848], ["Ga", 0.2458, 0.2499, 0.0855], ["Ga", 0.0018, 0.5085, 0.0889], ["Ga", 0.2504, 0.746, 0.0825], ["Ga", 0.4937, 0.0106, 0.0861], ["Ga", 0.7553, 0.2392, 0.0911], ["Ga", 0.4983, 0.5076, 0.0874], ["Ga", 0.7383, 0.7552, 0.0896], ["P", 0.1217, 0.3873, 0.0455], ["As", 0.3814, 0.1423, 0.0363], ["P", 0.1257, 0.8826, 0.0351], ["As", 0.3902, 0.6288, 0.0348], ["P", 0.6297, 0.3667, 0.0531], ["As", 0.8775, 0.1321, 0.0401], ["P", 0.621, 0.8828, 0.0471], ["As", 0.8744, 0.6452, 0.0451], ["Ga", 0.9842, 0.2932, 0.0004], ["Ga", 0.2798, 0.9862, 0.9923], ["Ga", 0.9541, 0.8049, 0.9963], ["Ga", 0.249, 0.4913, 0.998], ["Ga", 0.5688, 0.2511, 0.9947], ["Ga", 0.7314, 0.0068, 0.0011], ["Ga", 0.518, 0.7879, 0.9914], ["Ga", 0.7743, 0.4725, 0.0186], ["O", 0.7691, 0.2392, 0.5021], ["O", 0.5943, 0.38, 0.9586], ["O", 0.2815, 0.9618, 0.7302], ["Mg", 0.8859, 0.9098, 0.6656], ["Mg", 0.7262, 0.2157, 0.6834], ["O", 0.4025, 0.344, 0.7179], ["Zr", 0.2335, 0.2388, 0.9234], ["Zr", 0.8963, 0.1241, 0.5861], ["O", 0.7814, 0.7108, 0.5455], ["O", 0.6813, 0.3507, 0.7308], ["Mg", 0.3385, 0.4736, 0.7616], ["O", 0.0434, 0.621, 0.8676], ["Mg", 0.6834, 0.9745, 0.6186], ["O", 0.3349, 0.3796, 0.626], ["Zr", 0.9908, 0.8622, 0.7487], ["O", 0.9595, 0.7183, 0.9475], ["Mg", 0.4493, 0.3966, 0.9274], ["O", 0.0146, 0.425, 0.7964], ["Zr", 0.5971, 0.5362, 0.8323], ["O", 0.6159, 0.1026, 0.9719], ["O", 0.3241, 0.6944, 0.6986], ["O", 0.0933, 0.3647, 0.6376], ["O", 0.0252, 0.8239, 0.6391], ["Zr", 0.1645, 0.604, 0.5348], ["O", 0.2582, 0.0511, 0.9362], ["Zr", 0.1778, 0.3462, 0.5818], ["O", 0.3069, 0.4737, 0.5518], ["O", 0.0192, 0.9941, 0.7055], ["Zr", 0.1366, 0.8559, 0.592], ["O", 0.284, 0.1942, 0.5771], ["O", 0.6362, 0.9393, 0.8135], ["O", 0.0384, 0.1932, 0.8607], ["O", 0.8457, 0.82, 0.7199], ["O", 0.0373, 0.7333, 0.5567], ["O", 0.5958, 0.1356, 0.7169], ["Mg", 0.942, 0.2239, 0.9079], ["O", 0.4727, 0.8256, 0.7453], ["Mg", 0.2544, 0.0664, 0.7832], ["O", 0.0668, 0.9871, 0.4971], ["O", 0.8163, 0.0759, 0.6431], ["O", 0.2946, 0.9363, 0.5591], ["O", 0.7621, 0.4457, 0.8134], ["O", 0.8267, 0.896, 0.9727], ["O", 0.0548, 0.0163, 0.5859], ["O", 0.7866, 0.2702, 0.8945], ["O", 0.389, 0.0808, 0.6579], ["Zr", 0.8503, 0.3653, 0.762], ["O", 0.419, 0.2252, 0.91], ["Mg", 0.9639, 0.1062, 0.8145], ["O", 0.1783, 0.4722, 0.7218], ["O", 0.0445, 0.2209, 0.5532], ["Zr", 0.5244, 0.2732, 0.7588], ["Mg", 0.643, 0.7203, 0.5938], ["Mg", 0.7427, 0.4078, 0.9262], ["O", 0.0602, 0.242, 0.9522], ["Mg", 0.6783, 0.3838, 0.5963], ["O", 0.5372, 0.059, 0.5938], ["Zr", 0.4573, 0.22, 0.6127], ["O", 0.3047, 0.3679, 0.9633], ["Mg", 0.0643, 0.5704, 0.7586], ["Mg", 0.7895, 0.6629, 0.7415], ["O", 0.2127, 0.8844, 0.8091], ["Mg", 0.7835, 0.8629, 0.8218], ["O", 0.5607, 0.236, 0.8241], ["Mg", 0.1486, 0.6963, 0.6673], ["Mg", 0.3447, 0.6142, 0.8496], ["O", 0.4585, 0.4711, 0.8709], ["O", 0.9027, 0.3989, 0.4683], ["O", 0.3012, 0.7434, 0.8904], ["Zr", 0.4039, 0.5656, 0.6046], ["Zr", 0.2852, 0.7794, 0.7555], ["Mg", 0.7857, 0.7639, 0.9272], ["Mg", 0.5719, 0.7897, 0.7949], ["Zr", 0.6948, 0.886, 0.516], ["O", 0.2798, 0.7106, 0.4998], ["O", 0.0478, 0.6166, 0.4816], ["O", 0.2212, 0.1988, 0.488], ["O", 0.9022, 0.2819, 0.7038], ["Mg", 0.9203, 0.3391, 0.5273], ["O", 0.4691, 0.743, 0.6199], ["Mg", 0.6473, 0.6137, 0.5167], ["Mg", 0.1989, 0.0195, 0.6796], ["O", 0.1021, 0.8744, 0.8921], ["O", 0.1786, 0.1897, 0.692], ["O", 0.8584, 0.3921, 0.9778], ["Mg", 0.626, 0.4669, 0.6848], ["Zr", 0.1368, 0.3022, 0.8204], ["O", 0.4111, 0.9019, 0.9699], ["O", 0.5406, 0.2884, 0.5591], ["Mg", 0.0274, 0.1655, 0.7202], ["O", 0.6482, 0.7486, 0.4758], ["O", 0.8509, 0.7724, 0.868], ["Zr", 0.5028, 0.719, 0.6867], ["O", 0.8291, 0.2887, 0.5828], ["Mg", 0.3995, 0.2998, 0.8495], ["O", 0.6396, 0.6335, 0.7119], ["Mg", 0.395, 0.8377, 0.5195], ["Zr", 0.1714, 0.0927, 0.5325], ["Zr", 0.9335, 0.4534, 0.6647], ["O", 0.513, 0.4626, 0.7837], ["O", 0.7658, 0.023, 0.5574], ["O", 0.1164, 0.74, 0.7291], ["O", 0.6026, 0.7576, 0.9419], ["O", 0.098, 0.1601, 0.7779], ["Zr", 0.4653, 0.0115, 0.715], ["O", 0.544, 0.9038, 0.6669], ["Zr", 0.4165, 0.9267, 0.614], ["Mg", 0.9083, 0.7138, 0.6061], ["O", 0.4825, 0.544, 0.6598], ["Mg", 0.4666, 0.0579, 0.9323], ["O", 0.2239, 0.3526, 0.8758], ["O", 0.5706, 0.5573, 0.5741], ["O", 0.5971, 0.2934, 0.644], ["O", 0.3827, 0.3767, 0.4628], ["Mg", 0.5166, 0.0555, 0.828], ["O", 0.0042, 0.5998, 0.644], ["O", 0.2395, 0.6673, 0.5961], ["O", 0.5715, 0.4911, 0.4878], ["O", 0.5535, 0.8356, 0.5519], ["O", 0.9393, 0.9374, 0.8056], ["O", 0.2733, 0.1095, 0.8458], ["O", 0.8384, 0.2116, 0.7941], ["O", 0.2541, 0.8904, 0.6411], ["Mg", 0.4815, 0.7886, 0.8965], ["O", 0.8597, 0.8598, 0.47], ["O", 0.7419, 0.5516, 0.8862], ["O", 0.4314, 0.1016, 0.772], ["O", 0.3878, 0.8902, 0.4618], ["O", 0.9024, 0.5238, 0.7257], ["O", 0.2841, 0.6252, 0.7907], ["Mg", 0.7298, 0.2687, 0.8388], ["O", 0.064, 0.4557, 0.5482], ["O", 0.1826, 0.5943, 0.9609], ["Mg", 0.0241, 0.8118, 0.8411], ["Mg", 0.6405, 0.1564, 0.5306], ["O", 0.5987, 0.02, 0.488], ["O", 0.505, 0.6949, 0.8414], ["Zr", 0.245, 0.3488, 0.6841], ["O", 0.7197, 0.6815, 0.8015], ["O", 0.7663, 0.8172, 0.625], ["Mg", 0.9298, 0.7287, 0.5076], ["Zr", 0.2605, 0.9464, 0.8725], ["O", 0.9629, 0.6984, 0.7915], ["O", 0.7688, 0.4707, 0.6432], ["Zr", 0.8706, 0.6024, 0.8422], ["Mg", 0.4519, 0.4001, 0.5199], ["O", 0.4494, 0.9588, 0.8797], ["Zr", 0.1213, 0.6979, 0.9169], ["O", 0.3038, 0.3299, 0.7971]]}, "structure_after_r2scan": {"lattice_angstrom": [[11.115, 0.0, 0.0], [0.0, 11.115, 0.0], [0.0, 0.0, 31.625]], "sites_fractional": [["Ga", 0.9832, 0.9569, 0.4473], ["Ga", 0.2636, 0.2653, 0.4402], ["Ga", 0.995, 0.4969, 0.44], ["Ga", 0.2754, 0.7613, 0.4428], ["Ga", 0.4961, 0.9801, 0.4389], ["Ga", 0.7834, 0.2782, 0.4461], ["Ga", 0.4937, 0.4636, 0.4371], ["Ga", 0.7488, 0.7668, 0.429], ["P", 0.128, 0.3791, 0.3974], ["As", 0.3779, 0.1239, 0.3974], ["P", 0.1248, 0.8629, 0.3998], ["As", 0.3838, 0.6201, 0.3978], ["P", 0.6362, 0.3629, 0.3959], ["As", 0.8838, 0.1193, 0.403], ["P", 0.6238, 0.8849, 0.3891], ["As", 0.8718, 0.6214, 0.3938], ["Ga", 0.0065, 0.2472, 0.3544], ["Ga", 0.2432, 0.998, 0.3542], ["Ga", 0.0061, 0.748, 0.3519], ["Ga", 0.2474, 0.503, 0.3526], ["Ga", 0.5066, 0.2458, 0.3521], ["Ga", 0.7535, 0.0113, 0.3515], ["Ga", 0.5037, 0.7471, 0.3508], ["Ga", 0.7412, 0.4965, 0.351], ["P", 0.125, 0.125, 0.3075], ["As", 0.375, 0.375, 0.3075], ["P", 0.125, 0.625, 0.3075], ["As", 0.375, 0.875, 0.3075], ["P", 0.625, 0.125, 0.3075], ["As", 0.875, 0.375, 0.3075], ["P", 0.625, 0.625, 0.3075], ["As", 0.875, 0.875, 0.3075], ["Ga", 0.0044, 0.0, 0.2636], ["Ga", 0.2456, 0.25, 0.2636], ["Ga", 0.0044, 0.5, 0.2636], ["Ga", 0.2456, 0.75, 0.2636], ["Ga", 0.5044, 0.0, 0.2636], ["Ga", 0.7456, 0.25, 0.2636], ["Ga", 0.5044, 0.5, 0.2636], ["Ga", 0.7456, 0.75, 0.2636], ["P", 0.125, 0.375, 0.2197], ["As", 0.375, 0.125, 0.2197], ["P", 0.125, 0.875, 0.2197], ["As", 0.375, 0.625, 0.2197], ["P", 0.625, 0.375, 0.2197], ["As", 0.875, 0.125, 0.2197], ["P", 0.625, 0.875, 0.2197], ["As", 0.875, 0.625, 0.2197], ["Ga", 0.0044, 0.25, 0.1757], ["Ga", 0.2456, 0.0, 0.1757], ["Ga", 0.0044, 0.75, 0.1757], ["Ga", 0.2456, 0.5, 0.1757], ["Ga", 0.5044, 0.25, 0.1757], ["Ga", 0.7456, 0.0, 0.1757], ["Ga", 0.5044, 0.75, 0.1757], ["Ga", 0.7456, 0.5, 0.1757], ["P", 0.125, 0.125, 0.1318], ["As", 0.375, 0.375, 0.1318], ["P", 0.125, 0.625, 0.1318], ["As", 0.375, 0.875, 0.1318], ["P", 0.625, 0.125, 0.1318], ["As", 0.875, 0.375, 0.1318], ["P", 0.625, 0.625, 0.1318], ["As", 0.875, 0.875, 0.1318], ["Ga", 0.0055, 0.0039, 0.085], ["Ga", 0.2438, 0.2504, 0.0856], ["Ga", 0.0009, 0.5082, 0.0891], ["Ga", 0.2478, 0.7455, 0.0826], ["Ga", 0.4935, 0.0097, 0.0863], ["Ga", 0.7523, 0.2417, 0.0911], ["Ga", 0.4982, 0.5074, 0.0876], ["Ga", 0.7378, 0.7542, 0.0898], ["P", 0.116, 0.3834, 0.0454], ["As", 0.3759, 0.138, 0.036], ["P", 0.1195, 0.8781, 0.0355], ["As", 0.3859, 0.6258, 0.0349], ["P", 0.6242, 0.365, 0.0524], ["As", 0.8716, 0.1302, 0.0404], ["P", 0.6172, 0.8789, 0.0471], ["As", 0.8711, 0.6412, 0.0449], ["Ga", 0.9754, 0.2898, 0.0003], ["Ga", 0.2702, 0.9786, 0.9925], ["Ga", 0.9469, 0.8004, 0.9965], ["Ga", 0.2425, 0.4885, 0.9986], ["Ga", 0.5567, 0.2419, 0.9959], ["Ga", 0.7256, 0.0043, 0.0016], ["Ga", 0.5106, 0.7839, 0.9918], ["Ga", 0.7686, 0.4707, 0.0176], ["O", 0.7619, 0.2284, 0.4999], ["O", 0.5833, 0.3672, 0.9587], ["O", 0.2621, 0.9459, 0.7306], ["Mg", 0.868, 0.8931, 0.6654], ["Mg", 0.7071, 0.2005, 0.6843], ["O", 0.3835, 0.3252, 0.7186], ["Zr", 0.2229, 0.2305, 0.9274], ["Zr", 0.8835, 0.1127, 0.5869], ["O", 0.7732, 0.6976, 0.5455], ["O", 0.6627, 0.3348, 0.7305], ["Mg", 0.3187, 0.4558, 0.7625], ["O", 0.0274, 0.6089, 0.8677], ["Mg", 0.669, 0.9634, 0.6177], ["O", 0.3185, 0.3643, 0.626], ["Zr", 0.9706, 0.8438, 0.7486], ["O", 0.9461, 0.7107, 0.9482], ["Mg", 0.4395, 0.3854, 0.9276], ["O", 0.9978, 0.4041, 0.7959], ["Zr", 0.5806, 0.5203, 0.8329], ["O", 0.6084, 0.0954, 0.9721], ["O", 0.3042, 0.6812, 0.6982], ["O", 0.0758, 0.3506, 0.637], ["O", 0.0067, 0.8094, 0.6378], ["Zr", 0.1553, 0.5927, 0.5341], ["O", 0.2417, 0.04, 0.9368], ["Zr", 0.1631, 0.3345, 0.5818], ["O", 0.2959, 0.4615, 0.5514], ["O", 0.9999, 0.9767, 0.7057], ["Zr", 0.1207, 0.8439, 0.5914], ["O", 0.272, 0.1826, 0.576], ["O", 0.618, 0.9228, 0.8137], ["O", 0.0144, 0.1727, 0.8594], ["O", 0.826, 0.8022, 0.7196], ["O", 0.0263, 0.7212, 0.5556], ["O", 0.5768, 0.1195, 0.7176], ["Mg", 0.9281, 0.2011, 0.9088], ["O", 0.4516, 0.8081, 0.7465], ["Mg", 0.2338, 0.0478, 0.7833], ["O", 0.0609, 0.9704, 0.4975], ["O", 0.801, 0.0629, 0.643], ["O", 0.2822, 0.9218, 0.5603], ["O", 0.7448, 0.4305, 0.812], ["O", 0.8222, 0.8952, 0.9728], ["O", 0.0408, 0.005, 0.5857], ["O", 0.774, 0.2524, 0.8949], ["O", 0.3717, 0.0671, 0.6583], ["Zr", 0.8324, 0.3493, 0.7617], ["O", 0.4057, 0.2126, 0.9109], ["Mg", 0.9418, 0.0889, 0.8129], ["O", 0.1605, 0.4558, 0.7213], ["O", 0.0328, 0.2093, 0.5525], ["Zr", 0.5066, 0.2577, 0.7595], ["Mg", 0.6274, 0.7067, 0.5942], ["Mg", 0.7311, 0.3908, 0.9265], ["O", 0.0472, 0.2305, 0.9525], ["Mg", 0.6635, 0.3689, 0.5962], ["O", 0.5192, 0.0399, 0.5942], ["Zr", 0.4418, 0.2038, 0.6116], ["O", 0.2957, 0.3632, 0.9642], ["Mg", 0.0457, 0.5517, 0.7586], ["Mg", 0.7702, 0.6451, 0.7416], ["O", 0.1887, 0.8651, 0.8092], ["Mg", 0.7653, 0.8456, 0.8223], ["O", 0.5434, 0.2212, 0.8248], ["Mg", 0.1292, 0.682, 0.6671], ["Mg", 0.3277, 0.6015, 0.8499], ["O", 0.4394, 0.4568, 0.8709], ["O", 0.8971, 0.3895, 0.4667], ["O", 0.2856, 0.7328, 0.8906], ["Zr", 0.3886, 0.5524, 0.6046], ["Zr", 0.2647, 0.763, 0.7558], ["Mg", 0.7762, 0.7648, 0.9289], ["Mg", 0.5538, 0.7733, 0.795], ["Zr", 0.6865, 0.8744, 0.5151], ["O", 0.2703, 0.7, 0.499], ["O", 0.0403, 0.6071, 0.4809], ["O", 0.209, 0.1847, 0.4864], ["O", 0.8846, 0.2671, 0.7032], ["Mg", 0.91, 0.3268, 0.526], ["O", 0.4547, 0.7302, 0.6196], ["Mg", 0.6296, 0.6115, 0.517], ["Mg", 0.1769, 0.0023, 0.6806], ["O", 0.085, 0.8621, 0.8923], ["O", 0.1583, 0.1737, 0.6911], ["O", 0.8509, 0.3885, 0.977], ["Mg", 0.6066, 0.4507, 0.685], ["Zr", 0.1176, 0.2812, 0.8212], ["O", 0.4034, 0.8977, 0.9708], ["O", 0.5288, 0.2725, 0.5584], ["Mg", 0.008, 0.1492, 0.7197], ["O", 0.6454, 0.7385, 0.4735], ["O", 0.8319, 0.7563, 0.8689], ["Zr", 0.4831, 0.7032, 0.6874], ["O", 0.8157, 0.2763, 0.5817], ["Mg", 0.3811, 0.2844, 0.8504], ["O", 0.6202, 0.6175, 0.7123], ["Mg", 0.3836, 0.8276, 0.5196], ["Zr", 0.1604, 0.0818, 0.5322], ["Zr", 0.9156, 0.4383, 0.6646], ["O", 0.4949, 0.4453, 0.7841], ["O", 0.7529, 0.0132, 0.5573], ["O", 0.0965, 0.7226, 0.729], ["O", 0.5934, 0.7541, 0.9417], ["O", 0.0786, 0.1427, 0.7773], ["Zr", 0.4458, 0.9964, 0.7162], ["O", 0.5234, 0.8874, 0.6689], ["Zr", 0.3973, 0.9129, 0.6167], ["Mg", 0.8921, 0.6999, 0.6044], ["O", 0.4628, 0.5293, 0.6604], ["Mg", 0.4591, 0.0474, 0.9327], ["O", 0.2033, 0.3307, 0.8773], ["O", 0.5547, 0.543, 0.5746], ["O", 0.5803, 0.2769, 0.6434], ["O", 0.3767, 0.3658, 0.4624], ["Mg", 0.4993, 0.0406, 0.828], ["O", 0.9858, 0.5843, 0.6432], ["O", 0.2251, 0.6537, 0.5955], ["O", 0.5625, 0.4827, 0.4885], ["O", 0.5463, 0.8089, 0.5476], ["O", 0.9198, 0.9192, 0.8052], ["O", 0.2543, 0.0919, 0.8447], ["O", 0.8159, 0.194, 0.7927], ["O", 0.2345, 0.875, 0.642], ["Mg", 0.4682, 0.7764, 0.8962], ["O", 0.8535, 0.8524, 0.4695], ["O", 0.7203, 0.5282, 0.8844], ["O", 0.4121, 0.086, 0.7728], ["O", 0.38, 0.8823, 0.4617], ["O", 0.8845, 0.5079, 0.7257], ["O", 0.2662, 0.6089, 0.7909], ["Mg", 0.7143, 0.2533, 0.8393], ["O", 0.0536, 0.4438, 0.547], ["O", 0.1733, 0.5901, 0.9619], ["Mg", 0.0168, 0.7965, 0.8394], ["Mg", 0.6338, 0.1473, 0.5285], ["O", 0.5902, 0.0093, 0.488], ["O", 0.4882, 0.6796, 0.8417], ["Zr", 0.2277, 0.3319, 0.6841], ["O", 0.7021, 0.6661, 0.802], ["O", 0.7489, 0.8056, 0.6243], ["Mg", 0.9199, 0.7162, 0.5066], ["Zr", 0.2439, 0.9356, 0.8745], ["O", 0.944, 0.6808, 0.7915], ["O", 0.7505, 0.456, 0.6434], ["Zr", 0.8528, 0.5895, 0.8431], ["Mg", 0.4427, 0.3902, 0.5202], ["O", 0.4339, 0.9467, 0.8802], ["Zr", 0.1056, 0.6871, 0.9171], ["O", 0.284, 0.3136, 0.7982]]}, "definitions": "The barrier for holes is the channel's valence edge less the insulator's, and that for electrons is the insulator's conduction edge less the channel's. By our own rule, the glass's valence edge passes over one filled level for every 20 anions, which in oxides usually puts it 0.2 to 0.7 eV under the highest, and with nitrogen can put it further. Its conduction edge passes over up to as many empty levels that are spread over fewer than ten atoms.", "run_times": ["r²SCAN and HSE06 on the channel's crystal in our DFT code (8 atoms): 49 s on 16 vCPUs (AMD EPYC).", "melt, quench and vibrations of the glass with PET-MAD, 6 runs (113 atoms): 1,947 to 2,046 s each on 4 vCPUs (AMD EPYC).", "r²SCAN relaxation of the glass in our DFT code, 6 runs (113 atoms): 136 to 338 s each on 16 vCPUs (AMD EPYC, Intel Xeon).", "levels of the glass in our DFT code, once with HSE06 and twice with dielectric-dependent PBE0, 6 runs (113 atoms): 216 to 600 s each on 16 vCPUs (AMD EPYC, Intel Xeon).", "melt and quench of the insulator on the channel with PET-MAD, 10 runs (237 atoms): 766 to 2,568 s each on 16 vCPUs (AMD EPYC, Intel Xeon).", "r²SCAN relaxation of the stack in our DFT code, 10 runs (237 atoms): 173 to 738 s each on 16 vCPUs (AMD EPYC, Intel Xeon)."]}